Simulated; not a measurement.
{"formula": "Sc3MnPt4", "space_group": "P4/mmm", "property": "relaxed structure and formation energy", "method": {"name": "r²SCAN", "program": "our DFT code", "known_error": "On magnetic metals in our tests, it missed measured formation enthalpies by 0.08 eV per atom and volumes by 2% on average. Its competing phases and elements may have used any of our builds. Put on one zero, their energies agreed within 0.13 meV per atom in nine of ten, but about one magnetic run in fifty ended in another state."}, "notes": ["The values with spin–orbit coupling rest on a further run, with no atom moved and the spins started along c. All the others leave it out. In our tests on six compounds, our DFT code and VASP differed by 0.01 eV per atom on average in the coupling's effect on the formation energy.", "The hull is built from a list of measured and predicted phases of these elements, in the same method. Most of those were relaxed by a learned potential and then loosely by DFT, which in a few left the potential's cell as it was.", "In our tests the cohesive energies of 22 transition metals missed by 0.4 eV per atom on average, and a compound carries its elements' errors in proportion.", "The states at the Fermi level are averaged over about 0.1 eV.", "A label such as Sc1 counts that element's sites, in the structure's order.", "The formation energy is relative to hcp Sc (ferromagnetic in r²SCAN, unlike the real metal; the moments lower that metal by about 40 meV per Sc atom), antiferromagnetic δ-Mn (lower in r²SCAN than its usual form) and fcc Pt.", "Our list of phases has no other structure of this formula, so none was compared.", "r²SCAN can give a metal moments that are too large, or that the real one lacks, and can choose the wrong order."], "caution": "Some of these results are doubtful; see the notes after them.", "structure": {"cell": {"a": 3.291, "c": 12.588}, "sites": [["Sc", "1a", 0, 0, 0], ["Sc", "2g", 0, 0, 0.2601], ["Mn", "1b", 0, 0, 0.5], ["Pt", "2h", 0.5, 0.5, 0.1296], ["Pt", "2h", 0.5, 0.5, 0.3842]], "relaxed_in": "r²SCAN", "before_relaxation": {"source": "a calculated one from the Alexandria database", "space_group": "P4/mmm", "cell": {"a": 3.267, "c": 12.926}, "sites": [["Sc", "1a", 0, 0, 0], ["Sc", "2g", 0, 0, 0.2611], ["Mn", "1b", 0, 0, 0.5], ["Pt", "2h", 0.5, 0.5, 0.1304], ["Pt", "2h", 0.5, 0.5, 0.3843]]}}, "values": {"formation_energy_eV_per_atom": -1.154, "energy_above_hull_meV_per_atom": 30, "cohesive_energy_eV_per_atom": 5.91, "band_gap_eV": 0.0, "states_at_fermi_level_per_eV_per_atom": 0.5, "unenhanced_sommerfeld_coefficient_mJ_per_K2_per_mol_of_atoms": 1.17, "density_g_per_cm3": 11.81, "volume_Å3_per_atom": 17.04, "magnetic_order": "antiferromagnetic", "kind_of_order_is_decided_in_this_method": true, "net_moment_μB_per_formula_unit": 0.0, "formation_energy_with_spin_orbit_eV_per_atom": -1.126, "band_gap_with_spin_orbit_eV": 0.0, "states_at_fermi_level_with_spin_orbit_per_eV_per_atom": 0.51, "dimensions_of_bonding": 3, "is_polar": false, "nearest_neighbours_Å": {"Mn–Pt": 2.75, "Sc–Pt": 2.8}, "neighbours": {"Sc1": "8 Pt at 2.84 Å and 6 Sc (2 at 3.27 and 4 at 3.29 Å)", "Sc2": "8 Pt (4 at 2.80 and 4 at 2.85 Å), 1 Mn at 3.02 Å and 5 Sc (1 at 3.27 and 4 at 3.29 Å)", "Mn": "8 Pt at 2.75 Å and 2 Sc at 3.02 Å", "Pt1": "8 Sc (4 at 2.84 and 4 at 2.85 Å) and 6 Pt (1 at 3.20, 1 at 3.26 and 4 at 3.29 Å)", "Pt2": "4 Mn at 2.75 Å, 4 Sc at 2.80 Å and 6 Pt (1 at 2.92, 1 at 3.20 and 4 at 3.29 Å)"}, "shortest_distances_of_other_pairs_Å": {"Mn–Mn": 3.29}, "lowest_mixture_of_other_formulas": [{"formula": "ScPt", "space_group": "Cmcm", "share_of_atoms": 0.5, "formation_energy_eV_per_atom": -1.32, "structure_is_from": "OQMD"}, {"formula": "ScMnPt2", "space_group": "P4/mmm", "share_of_atoms": 0.5, "formation_energy_eV_per_atom": -1.048, "structure_is_from": "OQMD"}], "energy_above_that_mixture_meV_per_atom": 30}, "notes_on_the_results": {"notes": ["DFT reaches this structure both by itself and after a learned potential has taken the relaxation's first steps. No distortion of lower symmetry was looked for, except any that an order of spins or orbitals brings, so the crystal may be unstable against one.", "The ScPt in the mixture lies 15 meV per atom below a measured form, which is in space group Pm-3m (COD 1523662).", "In its magnetic order, a distortion strains the crystal by up to 1.0%, which is averaged out in the structure that is given."]}, "run_times": {"relaxation_and_ground_state": ["The learned potential PET-OMat, first guess at the structure, which DFT may not use (8 atoms): 9 s on 4 vCPUs (Intel Xeon).", "Our DFT code, r²SCAN single point, 23 runs (spin-polarised): from 8 s (8 atoms, 64 k-points) to 32 s (8 atoms, 784 k-points) on 4 vCPUs (AMD EPYC), summing to 7.2 min.", "Our DFT code, r²SCAN single point, 24 runs (spin-polarised): from 9 s (16 atoms, 200 k-points, light settings) to 58 s (32 atoms, 256 k-points) on 16 vCPUs, summing to 10 min.", "Our DFT code, r²SCAN relaxation, 8 runs (spin-polarised): from 12 s (8 atoms, 288 k-points, 6 steps) to 4.3 min (32 atoms, 256 k-points, 10 steps) on 16 vCPUs (AMD EPYC), summing to 11 min.", "Our DFT code, r²SCAN relaxation (8 atoms, 128 k-points, spin-polarised, 4 steps): 15 s on 4 vCPUs (AMD EPYC).", "Our DFT code, r²SCAN single point with band energies (32 atoms, 256 k-points, bands at 97 k-points, spin-polarised): 2.3 min on 16 vCPUs (AMD EPYC).", "Our DFT code, r²SCAN single point with density of states (32 atoms, 45 k-points, 360-point k-mesh for the density of states, spin-polarised): 67 s on 16 vCPUs (AMD EPYC).", "Our DFT code, r²SCAN+SOC single point with density of states (32 atoms, 45 k-points, 360-point k-mesh for the density of states): 4.3 min on 16 vCPUs (AMD EPYC).", "Together these used 8.3 vCPU-hours."]}}